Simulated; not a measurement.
{"formula": "Zr2Pt2GaBi", "space_group": "I-42d", "property": "point defect", "of": {"defect": "Sn on Bi's site"}, "method": {"name": "r²SCAN supercell at one k-point, searched from several starting structures in PBEsol, corrected for its size, and set against HSE06's band edges", "program": "VASP 6.6.1, with our DFT code for the band edges and the permittivity, and pydefect 0.10.1 for the correction", "known_error": "Twenty-four acceptors' levels were 0.26 eV from measured ones on average, and mostly too deep; formation energies were 0.5 eV off for Schottky and Frenkel pairs, nearly all in halides, and a like calculation of neutral oxygen vacancies was 0.8 eV off."}, "notes": ["Charges from +1 to −1 were calculated, in a supercell of 60 atoms whose images lie 11.9 Å apart. There, at one mean-value k-point, away from Γ, VASP relaxed eight defect structures with PBEsol, and then, with r²SCAN, the best at each charge that the defect held. A relaxation stops, often at its first step in the second functional, once it is predicted to gain under 4 meV more in the first or 8 meV in the second, and that gain is counted. One that runs out of steps may have up to 50 meV left. The size correction (after Kumagai and Oba) uses a static permittivity of 22.", "This method can miss carriers that trap themselves on low-spin Co in its oxides, so it may miss one on Pt here, and a shallow level may in truth be deep.", "Only the nearest neighbours are listed, so longer bonds may be left out.", "The remaining notes are on the crystal's structure and ground state.", "In an intermetallic compound, boride, carbide or silicide of a transition metal, the gap in r²SCAN can be too wide as well as too narrow.", "With spin–orbit coupling a gap in r²SCAN is usually too narrow, so it needn't be nearer the real one than the gap without."], "structure": {"cell": {"a": 6.359, "c": 12.672}, "sites": [["Zr", "8c", 0, 0, 0.2442], ["Pt", "8d", 0.2343, 0.25, 0.125], ["Ga", "4a", 0, 0, 0], ["Bi", "4b", 0, 0, 0.5]], "relaxed_in": "r²SCAN", "starting_structure": "a calculated one from the Open Quantum Materials Database"}, "values": {"host_band_gap_eV": 1.25, "stable_charges": [0, -1], "transition_levels": [{"charges": "0/-1", "above_valence_band_eV": 0.04, "below_conduction_band_eV": 1.21, "kind": "shallow acceptor"}], "formation_energy_with_fermi_level_at_valence_band_top_eV": {"0": 0.62, "-1": 0.66}, "formation_energy_with_fermi_level_in_mid_gap_eV": 0.03, "growth_for_these_energies": {"favours_the_defect": "most", "chemical_potentials_from_elements_at_0_K_eV": {"Sn": -1.05, "Bi": -0.32}, "in_equilibrium_with": ["solid ZrPtGa from the Materials Project", "solid ZrPtSn from the Materials Project"]}}, "ground_state": {"method": "r²SCAN", "program": "our DFT code", "energy_above_hull_meV_per_atom": 0, "magnetic_order": "none"}, "notes_on_the_results": {"notes": ["Aligned by the mean electrostatic potential, HSE06's valence-band top lies 0.17 eV below r²SCAN's, and its conduction-band bottom 0.02 eV below r²SCAN's, whose gap is 1.09 eV with the supercell's settings. These values leave out spin–orbit coupling, which narrows the ground state's gap by 0.14 eV. Unless it is said below, a deep level stays put while those edges move, so its depth changes by that edge's shift.", "The level (0/−1) is shallow: no deeper state of its hole was found by a search that began in PBEsol, and a hydrogen-like model with a calculated band mass of 1.3 free-electron masses binds it by roughly 0.037 eV.", "At a charge of −1, it has 4 Pt at 2.76 Å and 6 Zr at 3.14 to 3.21 Å, where Bi had 4 Pt at 2.81 Å and 6 Zr at 3.18 to 3.24 Å.", "With the Fermi level less than 0.59 eV below the conduction-band bottom its energy is below zero, so it would form until it had pushed the Fermi level back."]}, "run_times": {"this_property": ["Our DFT code, r²SCAN single point (12 atoms, 32 k-points): 12 s on 4 vCPUs (AMD EPYC).", "Our DFT code, HSE06 single point with band energies (12 atoms, 75 k-points, bands at 1 k-point): 83 s on 16 vCPUs (AMD EPYC).", "Our DFT code, r²SCAN single point with band energies (12 atoms, 75 k-points, bands at 4 k-points): 15 s on 4 vCPUs (AMD EPYC).", "Our DFT code, r²SCAN DFPT Γ-point phonons, permittivity and Born charges with their ground state (12 atoms, 5×5×5 k-mesh, further k-points of its own for the field's response): 84 s on 16 vCPUs (AMD EPYC).", "pydefect, finite-size charge corrections, 7 runs: 2 s each on 4 vCPUs (AMD EPYC), summing to 14 s.", "Its runs, timed or not, include those on the perfect crystal, and any on an element, but not those behind its hull of competing phases."]}}